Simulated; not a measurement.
{"formula": "Na4BeAlSi4O12Cl", "space_group": "I-4", "property": "dielectric response", "method": {"name": "r²SCAN perturbation theory, at 0 K", "program": "dft", "known_error": "In our tests against measurements, in r²SCAN, electronic permittivities of main-group and closed-shell compounds were typically 4% too high (65 crystals), and static ones under 20 were 4% off (85, mostly measured at room temperature)."}, "notes": ["The indices and the reflectance, at normal incidence, hold well below the gap and above the vibrations, and the polarisability is by Clausius and Mossotti's relation. A single permittivity is a mean over directions, and the single index and the reflectance follow from the mean electronic permittivity. The principal indices are listed lowest first, and the birefringence is their spread.", "Tensors have x along a and y in the plane of a and b, and a Born tensor is that of the atom at its site's listed position, with a row for each direction of the field. An element's sites are numbered in the structure's order.", "The listed frequencies are harmonic, at Γ and transverse, with each degenerate set given once. Stability away from Γ wasn't calculated.", "The static permittivity is for a cell that keeps its shape, so it leaves out any part from a piezoelectric strain.", "The remaining notes are on the crystal's structure and ground state.", "The gap in r²SCAN is typically 20 to 30% too narrow, by our tests."], "caution": "The crystal's structure or ground state is in some doubt; see the notes after the results.", "values": {"static_permittivity": 4.77, "electronic_permittivity": 2.25, "ionic_permittivity": 2.52, "refractive_index": 1.5, "principal_refractive_indices": [1.498, 1.498, 1.501], "birefringence": 0.004, "reflectance_below_the_gap": 0.04, "electronic_polarisability_Å3_per_formula_unit": 23.1, "static_permittivity_tensor": [[4.82, 0, 0], [0, 4.82, 0], [0, 0, 4.67]], "electronic_permittivity_tensor": [[2.24, 0, 0], [0, 2.24, 0], [0, 0, 2.25]], "born_charges_e": [{"site": "Na", "mean": 1.04, "tensor": [[1.02, -0.01, 0.05], [0, 1.04, 0], [0.06, 0, 1.06]]}, {"site": "Be", "mean": 1.98, "tensor": [[1.9, 0.12, 0], [-0.12, 1.9, 0], [0, 0, 2.13]]}, {"site": "Al", "mean": 2.65, "tensor": [[2.5, -0.22, 0], [0.22, 2.5, 0], [0, 0, 2.94]]}, {"site": "Si", "mean": 3.05, "tensor": [[2.96, 0.03, 0.18], [-0.03, 3.29, 0.04], [-0.22, 0.01, 2.89]]}, {"site": "O1", "mean": -1.64, "tensor": [[-1.24, -0.04, -0.06], [-0.02, -1.81, -0.63], [-0.11, -0.58, -1.87]]}, {"site": "O2", "mean": -1.66, "tensor": [[-1.28, 0, 0.08], [-0.04, -1.79, -0.68], [0.12, -0.62, -1.89]]}, {"site": "O3", "mean": -1.7, "tensor": [[-2.02, 0.83, 0.1], [0.85, -1.88, 0.03], [0.04, -0.03, -1.2]]}, {"site": "Cl", "mean": -1.0, "tensor": [[-0.99, 0, 0], [0, -0.99, 0], [0, 0, -1.02]]}], "infrared_active_frequencies_cm-1": [102, 102, 111, 116, 125, 166, 181, 202, 206, 212, 229, 239, 290, 294, 315, 324, 391, 392, 444, 459, 463, 487, 616, 656, 725, 741, 766, 780, 946, 974, 1038, 1048, 1061, 1068], "permittivity_that_each_adds": [0.18, 0.13, 0.0, 0.02, 0.17, 0.0, 0.21, 0.11, 0.04, 0.22, 0.2, 0.02, 0.01, 0.0, 0.01, 0.01, 0.01, 0.0, 0.02, 0.12, 0.36, 0.05, 0.02, 0.01, 0.1, 0.02, 0.07, 0.02, 0.01, 0.22, 0.12, 0.05, 0.0, 0.0], "other_optical_frequencies_cm-1": [108, 163, 185, 209, 253, 276, 325, 438, 464, 511, 557, 630, 984, 1050, 1137], "highest_polar_longitudinal_frequency_cm-1": 1135}, "measured": ["Measured: refractive index 1.495 (tugtupite, at 589 nm).", "Measured: refractive index 1.5 (tugtupite, at 589 nm, mean index).", "Measured: size of the birefringence 0.006 (tugtupite, single crystal, at 589 nm).", "Measured: size of the birefringence 0.006 (tugtupite, natural mineral)."], "structure": {"cell": {"a": 8.623, "c": 8.869}, "sites": [["Na", "8g", 0.1543, 0.3015, 0.0677], ["Be", "2a", 0, 0, 0], ["Al", "2b", 0, 0, 0.5], ["Si", "8g", 0.0141, 0.2464, 0.7541], ["O", "8g", 0.0385, 0.8474, 0.8992], ["O", "8g", 0.0783, 0.1476, 0.6125], ["O", "8g", 0.1329, 0.6508, 0.6909], ["Cl", "2c", 0, 0.5, 0.25]], "relaxed_in": "r²SCAN", "starting_structure": "a measured one from the Crystallography Open Database"}, "ground_state": {"method": "r²SCAN", "program": "dft", "energy_above_hull_meV_per_atom": 0, "magnetic_order": "none"}, "notes_on_the_results": {"notes": ["Of the 2.52 that the ions add to the mean permittivity, 0.36 comes from the vibration at 463 cm⁻¹ (kinetic energy 60% O and 38% Si), 0.22 from that at 212 cm⁻¹ (69% Na and 22% O) and 0.22 from that at 974 cm⁻¹ (73% O and 25% Si). The lowest vibration that adds 0.1 or more is at 102 cm⁻¹ (47% Cl, 26% Na and 21% O), and adds 0.18. The polar vibrations' mean frequency, weighted by what each adds and taken over inverse squares, is 197 cm⁻¹.", "The lowest optical vibration's kinetic energy is 47% Cl, 26% Na and 21% O, and the highest one's 66% O and 34% Si.", "The remaining notes are on the crystal's structure and ground state.", "Learned potentials relaxed some other structures of this formula and put them higher, and DFT didn't calculate them, so one may still be lower."]}, "run_times": {"this_property": ["r²SCAN DFPT Γ-point phonons, permittivity and Born charges with their ground state (23 atoms, 3×3×3 k-mesh, further k-points of its own for the field's response): 35 s on 16 vCPUs (AMD EPYC)."]}}